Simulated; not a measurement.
{"property": "how strain changes a hop's barrier", "host": "hexagonal La2O3", "formula": "La2O3", "defect": "an interstitial Ga", "symbol": "Ga_i", "method": "Plane-wave PAW DFT, in a supercell of 120 sites with one k-point away from Γ, Gaussian smearing of 0.01 eV and no symmetry, at 0 K and without vibrations, dispersion or spin–orbit coupling. The starts are the lowest form and the highest saddle of the lowest path for long-range travel that a search with elastic bands had found in r²SCAN, without strain and with an older build. r²SCAN relaxed the atoms to 0.005 eV/Å without strain, and to 0.01 at each strain of the series. The saddle, to twice those forces, came from a minimum-mode search that tested its curvature and order once but not its ends, and was mostly followed by relaxations across that mode and our own Newton steps along it. HSE06, PBEsol and DD-r²SCAN each moved the atoms again, without strain. Each method has its own lattice and elastic constants, and its cutoff's middle is 570 eV in r²SCAN, 510 eV in HSE06, 510 eV in PBEsol and 570 eV in DD-r²SCAN. DD-r²SCAN is a dielectric-dependent global hybrid on r²SCAN, whose 22.5% of exact exchange is the inverse of r²SCAN's optical permittivity. Each relaxed cell was searched for lower electronic states. A strained one starts from the unstrained structure and magnetic order, so another form may come lower under strain. Dipoles come from the stress less the perfect supercell's, averaged over the defect's own symmetry. Charged formation energies have Kumagai and Oba's correction, with r²SCAN's static permittivity and its slope in the strain. Their dipoles take the band edge's own slope, in place of the program's estimated offset. A barrier is a plain difference of energies.", "known_error": "This kind missed its check against measurements. The main methods missed five measured migration volumes, all small, by 93% of their mean size on average. Only one was in a host with a gap, germanium, where r²SCAN has the right sign but over twice the size. No saddle's anisotropy was checked. A migration volume can depend on the supercell's size, mostly in oxides and Ge. In r²SCAN a larger supercell changed 13 of 77 migration volumes by over 10% and 0.5 Å³, with a median of 19% among those. Ten of them were among the 32 in oxides, and two among the five in Ge.", "definitions": "Strain and stress are positive in tension. The conventional cell's a lies along x and its b in the plane of x and y, and tensors are listed as xx, yy, zz, yz, xz and xy. The elastic dipole is minus the formation energy's slope in the strain, with the atoms' chemical potentials fixed. The relaxation volume is that energy's slope in the pressure, where 1 Å³ is 6.24 meV/GPa. It's the crystal's change of volume at a fixed number of sites. An atom's listed neighbours are only its nearest, and may leave out bonds that are over about a tenth longer. A charged defect's values depend on where its electrons go, and have the Fermi level tied to the valence band's top unless they name the conduction band. Where a strain splits either edge, dipoles and slopes take its mean. In this host two valleys of the valence band's top are nearly level, so its slope is a blend of theirs. The barrier is the saddle's energy over the lowest form's, which needn't lie beside it, and leaves out the defect's formation. The migration dipole is the saddle's less the mean over the lowest form's orientations, and a positive migration volume means that pressure raises the barrier. Under biaxial strain the crystal is a film on the named plane with a free face, and under uniaxial stress a bar along the named direction with free sides, both by linear elasticity. Slopes are for the printed orientation under each equivalent plane or direction. The series takes at each sign the one that lowers the energy most, as if the defect could turn, and does so for the form and the saddle separately, so it gives the easiest copy of this hop, which needn't be enough for long-range travel. The barrier's slopes hold only while a strain splits the lowest form's orientations by less than kT.", "notes": ["Another path's top lay within 0.15 eV of this saddle, and could come lower under strain.", "This charge needn't be the stable one at a given Fermi level.", "Without strain, one such path runs only within one plane, or any equivalent one, and the search found none as low that spreads further.", "At a biaxial strain of +2% in r²SCAN, the lowest form may have changed its form, as an atom moved 0.48 Å.", "HSE06 has no value for the saddle, since an atom moved 0.73 Å from r²SCAN's structure.", "The series has no value for the saddle at a volume change of +1.5%, a biaxial strain of -2% and a biaxial strain of -1%, since the search left this saddle."], "host_crystal": {"space_group": "P-3m1", "a_b_c_Å": {"r²SCAN": [3.935, 3.935, 6.127], "HSE06": [3.919, 3.919, 6.139], "PBEsol": [3.906, 3.906, 6.041], "DD-r²SCAN": [3.923, 3.923, 6.111]}, "volume_per_atom_Å3": {"r²SCAN": 16.43, "HSE06": 16.33, "PBEsol": 15.97, "DD-r²SCAN": 16.29}, "bulk_modulus_GPa": {"r²SCAN": 116, "HSE06": 117, "PBEsol": 117, "DD-r²SCAN": 121}, "elastic_constants_in_r²SCAN_GPa": {"C11": 212, "C12": 127, "C13": 85, "C14": 31, "C24": -31, "C33": 134, "C44": 64, "C56": 31, "C66": 43}, "band_gap_eV": {"r²SCAN": 4.23, "HSE06": 5.28, "PBEsol": 3.77, "DD-r²SCAN": 6.05}, "gap_under_pressure_meV_per_GPa": {"r²SCAN": 1.8, "HSE06": 5.2, "PBEsol": 2.1, "DD-r²SCAN": 3.0}}, "lowest_form": {"charge": 1, "net_spin_μB": 0, "structure_in_r²SCAN": {"point_group_within_0.1_Å": "m", "in_words": "One Ga lies between the sites, with 3 O at 1.99 to 2.00 Å and 3 La at 2.85 to 2.89 Å. The host's other largest moves are La by 0.69 Å, O by 0.35 Å, O by 0.35 Å and O by 0.32 Å.", "nearest_atoms_Å": ["Ga 0.00 0.00 0.00", "O -1.34 -0.77 1.24", "O 0.25 -1.78 -0.89", "O -1.41 1.10 -0.90", "La -1.46 1.59 1.86", "La 0.65 -2.08 1.85", "La -1.68 -0.98 -2.14"]}, "Bader_charges_and_volumes_in_r²SCAN": "Ga +0.73 e and 12.9 Å³; the perfect host's La +2.09 e and 18.8 Å³; the perfect host's O -1.39 e and 14.8 Å³", "elastic_dipole_eV": {"r²SCAN": [10.3, 9.0, 15.1, 1.8, 3.2, 1.2], "HSE06": [11.3, 9.9, 15.5, 1.9, 3.4, 1.3], "PBEsol": [11.2, 9.9, 12.2, 1.5, 2.6, 1.1], "DD-r²SCAN": [11.0, 9.4, 15.2, 2.0, 3.5, 1.3]}, "relaxation_volume_Å3": {"r²SCAN": 18.1, "HSE06": 18.6, "PBEsol": 15.9, "DD-r²SCAN": 17.8}, "relaxation_volume_with_the_Fermi_level_at_the_conduction_band_Å3": {"r²SCAN": 18.4, "HSE06": 19.5, "PBEsol": 16.2, "DD-r²SCAN": 18.3}}, "saddle": {"charge": 1, "net_spin_μB": 0, "structure_in_r²SCAN": {"point_group_within_0.1_Å": "m", "in_words": "One Ga has 2 O at 1.85 to 1.89 Å, 1 La at 2.65 Å and 3 La at 2.92 to 2.99 Å, and lies 0.74 Å from a site of O, which in the perfect crystal has 4 neighbours at a mean 2.39 Å. One O lies between the sites, with 1 Ga at 1.85 Å, 2 La at 2.37 to 2.46 Å and 2 La at 2.67 Å. The host's other largest moves are La by 0.83 Å, La by 0.60 Å, O by 0.47 Å and O by 0.47 Å.", "nearest_atoms_Å": ["O 0.00 -0.01 0.93", "Ga 0.00 0.01 -0.93", "O 0.00 1.75 -1.65", "La 0.00 2.36 0.80", "La 0.00 -0.36 3.36", "La 0.00 -0.66 -3.49", "La -2.09 -1.61 0.47", "La 2.09 -1.61 0.47", "O 2.37 0.98 2.06", "O -2.37 0.98 2.06"]}, "Bader_charges_and_volumes_in_r²SCAN": "Ga +0.69 e and 16.8 Å³; O -1.34 e and 12.4 Å³", "elastic_dipole_eV": {"r²SCAN": [21.1, 21.1, 25.7, 8.3, 0.0, 0.0], "PBEsol": [21.1, 22.0, 24.5, 7.8, 0.0, 0.0], "DD-r²SCAN": [22.3, 22.6, 26.2, 9.2, 0.0, 0.0]}, "relaxation_volume_Å3": {"r²SCAN": 33.3, "PBEsol": 32.2, "DD-r²SCAN": 33.0}, "relaxation_volume_with_the_Fermi_level_at_the_conduction_band_Å3": {"r²SCAN": 33.5, "PBEsol": 32.5, "DD-r²SCAN": 33.4}}, "hop": {"largest_moves_between_its_ends": "Ga by (-2.8, 0.6, 0.1) Å", "barrier_eV": {"r²SCAN": 1.68, "PBEsol": 1.72, "DD-r²SCAN": 1.81}, "migration_dipole_eV": {"r²SCAN": [11.5, 11.5, 10.7, 8.3, 0.0, 0.0], "PBEsol": [10.6, 11.4, 12.3, 7.8, 0.0, 0.0], "DD-r²SCAN": [12.1, 12.4, 11.0, 9.2, 0.0, 0.0]}, "migration_volume_Å3": {"r²SCAN": 15.2, "PBEsol": 16.3, "DD-r²SCAN": 15.2}, "slopes_of_the_barrier": {"meV_per_%_of_biaxial_strain": {"(0 0 1)": {"r²SCAN": -93, "PBEsol": -60, "DD-r²SCAN": -106}}, "meV_per_%_of_strain_under_uniaxial_stress": {"[1 0 0]": {"r²SCAN": 48, "PBEsol": 53, "DD-r²SCAN": 56}, "[1 1 0], [0 1 0]": {"r²SCAN": -51, "PBEsol": -44, "DD-r²SCAN": -58}}}, "classical_rates_with_an_assumed_prefactor_of_1e13_per_s": {"at_400_°C": {"log10_of_hops_per_s": {"r²SCAN": 0.4, "PBEsol": 0.1, "DD-r²SCAN": -0.6}, "factor_at_1_GPa_of_pressure": {"r²SCAN": 0.2, "PBEsol": 0.17, "DD-r²SCAN": 0.2}, "range_of_the_methods_in_decades": 1.0}}}, "agreement_of_the_methods": "Each of the defect's volumes and slopes has 3 to 4 methods. Of the 8 that aren't close to zero, they agree on every sign, and their range is a median 14% of the largest size.", "series_in_r²SCAN": {"hydrostatic_pressure": {"volume_change_%": [-1.5, 0.0, 1.5], "pressure_GPa": [1.79, 0.0, -1.68], "lowest_form": {"mean_distance_from_Ga_to_its_3_nearest_O_Å": [2.0, 1.997, 1.996]}, "saddle": {"mean_distance_from_Ga_to_its_2_nearest_O_Å": [1.863, 1.87, null]}, "barrier_eV": [1.845, 1.677, null]}, "biaxial_strain_on_(0 0 1)": {"strain_%": [-2.0, -1.0, 0.0, 1.0, 2.0], "stress_GPa": [-5.02, -2.41, 0.0, 2.2, 4.2], "volume_change_per_unit_strain": 0.73, "lowest_form": {"mean_distance_from_Ga_to_its_3_nearest_O_Å": [1.969, 1.983, 1.997, 2.014, 2.041]}, "saddle": {"mean_distance_from_Ga_to_its_2_nearest_O_Å": [null, null, 1.87, 1.863, 1.861]}, "barrier_eV": [null, null, 1.677, 1.571, 1.488]}, "uniaxial_stress_along_[1 0 0]_unless_another_is_named": {"strain_%": [-1.0, 0.0, 1.0], "stress_GPa": [-0.89, 0.0, 0.87], "volume_change_per_unit_strain": 0.14, "lowest_form": {"direction": ["[1 0 0]", null, "[0 1 0]"], "mean_distance_from_Ga_to_its_3_nearest_O_Å": [1.996, 1.997, 2.004]}, "saddle": {"direction": ["[1 0 0]", null, "[1 1 0]"], "mean_distance_from_Ga_to_its_2_nearest_O_Å": [1.865, 1.87, 1.865]}, "barrier_eV": [1.613, 1.677, 1.62]}}, "run_times": ["r²SCAN relaxation and search for lower states of the perfect supercell, in the DFT code (120 atoms): 177 s on 8 vCPUs (AMD EPYC).", "r²SCAN relaxation and search for lower states, in the DFT code, 2 runs (121 atoms): 229 to 270 s each on 8 vCPUs (AMD EPYC, Intel Xeon).", "r²SCAN relaxations and searches for lower states under strain of the perfect supercell, in the DFT code, 5 runs (120 atoms): 315 to 698 s each on 8 vCPUs (AMD EPYC).", "r²SCAN relaxations and searches for lower states under strain, in the DFT code (121 atoms): 2,035 s on 8 vCPUs (Intel Xeon).", "r²SCAN saddle search and search for lower states, in the DFT code (121 atoms): 973 s on 8 vCPUs (AMD EPYC).", "r²SCAN saddle searches and searches for lower states under strain, in the DFT code (121 atoms): 7,476 s on 8 vCPUs (Intel Xeon).", "HSE06 relaxation and search for lower states of the perfect supercell, in the DFT code (120 atoms): 48 s on one H200.", "HSE06 relaxation and search for lower states, in the DFT code (121 atoms): 28 s on one H200.", "HSE06 saddle search and search for lower states, in the DFT code (121 atoms): 94 s on one H200.", "PBEsol relaxation and search for lower states of the perfect supercell, in the DFT code (120 atoms): 154 s on 8 vCPUs (AMD EPYC).", "PBEsol relaxation and search for lower states, in the DFT code (121 atoms): 193 s on 8 vCPUs (Intel Xeon).", "PBEsol saddle search and search for lower states, in the DFT code (121 atoms): 198 s on 8 vCPUs (Intel Xeon).", "DD-r²SCAN relaxation and search for lower states of the perfect supercell, in the DFT code (120 atoms): 39 s on one H200.", "DD-r²SCAN relaxation and search for lower states, in the DFT code (121 atoms): 39 s on one H200.", "DD-r²SCAN saddle search and search for lower states, in the DFT code (121 atoms): 45 s on one H200."]}